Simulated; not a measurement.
{"formula": "Ti10BSb6", "space_group": "P-31m", "property": "electric field gradients and quadrupole couplings", "method": {"name": "r²SCAN", "program": "dft", "known_error": "In our tests on 74 crystals, 83 quadrupole couplings of various elements lay typically 10% from the measured ones, and within 25% four times in five, though small ones can be far off."}, "notes": ["The gradients are for atoms at rest. Vzz is the tensor's principal value of largest size. A coupling is the size of eQVzz/h, for the isotope's tabulated quadrupole moment Q (Stone, IAEA, INDC(NDS)-0833, 2021). A site's number counts its element's sites in the structure's order.", "Spin–orbit coupling is left out, which can move the gradients at and beside Sb. In our tests it moved some heavy elements' by next to nothing, and Bi's in Bi₂Se₃ by over half."], "caution": "Some of these results are doubtful; see the notes after them.", "structure": {"cell": {"a": 7.998, "c": 5.435}, "sites": [["Ti", "2c", "1/3", "2/3", 0], ["Ti", "2d", "1/3", "2/3", 0.5], ["Ti", "6k", 0.2336, 0, 0.2409], ["B", "1a", 0, 0, 0], ["Sb", "6k", 0.3935, 0, 0.746]], "relaxed_in": "r²SCAN", "starting_structure": "a calculated one from the Alexandria database"}, "values": {"sites": {"Ti1": {"Vzz_1e21_V_per_m2": -3.34, "asymmetry": 0.0, "isotope": "49Ti", "quadrupole_coupling_size_MHz": 19.9, "highest_NQR_line_MHz": 4.27}, "Ti2": {"Vzz_1e21_V_per_m2": -3.37, "asymmetry": 0.0, "isotope": "49Ti", "quadrupole_coupling_size_MHz": 20.2, "highest_NQR_line_MHz": 4.32}, "Ti3": {"Vzz_1e21_V_per_m2": -2.57, "asymmetry": 0.58, "isotope": "49Ti", "quadrupole_coupling_size_MHz": 15.4, "highest_NQR_line_MHz": 3.18}, "B": {"Vzz_1e21_V_per_m2": -0.29, "asymmetry": 0.0, "isotope": "11B", "quadrupole_coupling_size_MHz": 0.28, "highest_NQR_line_MHz": 0.14}, "Sb": {"Vzz_1e21_V_per_m2": -14.0, "asymmetry": 0.86, "Vzz_axis": "at right angles to c", "isotope": "121Sb", "quadrupole_coupling_size_MHz": 184, "highest_NQR_line_MHz": 49.8}}}, "ground_state": {"method": "r²SCAN", "program": "dft", "energy_above_hull_meV_per_atom": 0, "magnetic_order": "none"}, "notes_on_the_results": {"notes": ["By Löwdin's projections, Sb's p orbital along the axis of Vzz holds 1.33 electrons, and the two across it 1.23 each on average. These counts move charge from anions to cations, so they compare only between sites with like neighbours, and to about 0.03 electron. In our tests an imbalance of under 0.2 electron followed the gradient poorly.", "At Ti1, Ti2, Ti3 and B, a coarser mesh of k-points may change the gradient by up to a quarter, or by 0.04 × 10²¹ V/m² where it is small.", "Where the asymmetry is near 1, Vzz's sign and axis say little."]}, "run_times": {"this_property": ["r²SCAN single point with electric field gradients, 2 runs (17 atoms): 11 s (324 k-points) and 18 s (768 k-points) on 16 vCPUs (AMD EPYC).", "r²SCAN single point (17 atoms, 324 k-points): 18 s on 16 vCPUs (AMD EPYC).", "Together these used 13 vCPU-minutes."]}}